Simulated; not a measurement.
{"formula": "C8H6ClN3O", "space_group": "P-1", "property": "effective masses", "method": {"name": "r²SCAN+rVV10 without spin–orbit coupling or phonons, as the bare bands' conductivity masses, averaged over each edge's carriers at 300 K", "program": "The DFT code and BoltzTraP2 26.3.1"}, "notes": ["A carrier's mass is the harmonic mean over directions.", "The distance to the next band is the least at one k-point, among the states within 0.1 eV of the edge.", "Coordinates of k are in the reciprocal axes of the conventional cell.", "The remaining notes are on the crystal's structure and ground state.", "In a crystal of molecules, the gap in r²SCAN+rVV10 was typically 35 to 45% narrower than by G₀W₀ in our tests."], "values": {"electron_mass_mₑ": 3.9, "electron_masses_by_direction_mₑ": {"at 8° from b": 1.8, "at 9° from the normal to the bc plane": 5.5, "at 6° from the normal to the ab plane": 27}, "electron_density_of_states_mass_mₑ": 4.9, "effective_density_of_conduction_states_at_300_K_per_cm3": 2.8e+20, "conduction_bottom_at": "near k = (0.02, 0.48, 0.15)", "distance_to_the_next_conduction_band_eV": 0.09, "hole_mass_mₑ": 6.4, "hole_masses_by_direction_mₑ": {"at 19° from the normal to the ab plane": 3.3, "at 11° from b": 7.3, "at 17° from the normal to the bc plane": 31}, "hole_density_of_states_mass_mₑ": 7.7, "effective_density_of_valence_states_at_300_K_per_cm3": 5.4e+20, "valence_top_at": "Γ", "distance_to_the_next_valence_band_eV": 0.16}, "structure": {"cell": {"a": 6.492, "b": 6.887, "c": 9.235, "alpha": 81.89, "beta": 86.67, "gamma": 71.15}, "sites": [["C", "2i", 0.0282, 0.2529, 0.4729], ["C", "2i", 0.044, 0.127, 0.7303], ["C", "2i", 0.0485, 0.3763, 0.2048], ["C", "2i", 0.1494, 0.1622, 0.599], ["C", "2i", 0.1814, 0.8198, 0.2663], ["C", "2i", 0.1978, 0.6952, 0.522], ["C", "2i", 0.3027, 0.7324, 0.3912], ["C", "2i", 0.4048, 0.3111, 0.2048], ["H", "2i", 0.1364, 0.0576, 0.8289], ["H", "2i", 0.2124, 0.4493, 0.0105], ["H", "2i", 0.2913, 0.6284, 0.6197], ["H", "2i", 0.3251, 0.1144, 0.5935], ["H", "2i", 0.4779, 0.6934, 0.3876], ["H", "2i", 0.433, 0.6946, 0.8331], ["O", "2i", 0.1435, 0.5705, 0.8335], ["N", "2i", 0.1365, 0.2914, 0.3409], ["N", "2i", 0.2254, 0.3877, 0.1197], ["N", "2i", 0.3589, 0.2505, 0.3388], ["Cl", "2i", 0.3169, 0.866, 0.1029]], "relaxed_in": "r²SCAN+rVV10", "starting_structure": "a measured one from the Crystallography Open Database"}, "ground_state": {"method": "r²SCAN+rVV10", "program": "dft", "energy_above_hull_meV_per_atom": 282, "magnetic_order": "none"}, "notes_on_the_results": {"notes": ["The remaining notes are on the crystal's structure and ground state.", "Its volume ends 6% smaller than in the measured structure from which it began. The calculation leaves out thermal and zero-point expansion."], "on_the_method": {"known_error": "We have no test on crystals of molecules or on bands as narrow as its electrons' and holes', whose masses depend strongly on the functional, and whose real carriers often hop as small polarons."}}, "run_times": {"this_property": ["r²SCAN+rVV10 single point with band energies, 6 runs (38 atoms, 32 k-points): from 6 s (bands at 2 k-points) to 40 s (bands at 320 k-points) on 16 vCPUs, summing to 2.0 min.", "BoltzTraP2, band interpolation and Boltzmann transport (38 atoms, 5 bands, 374 irreducible k-points): 5 s on 4 vCPUs (Intel Xeon).", "Together these used 33 vCPU-minutes."]}}